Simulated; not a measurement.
{"formula": "PaOI2", "space_group": "R3m", "property": "effective masses", "method": {"name": "r²SCAN+rVV10 without spin–orbit coupling or phonons, as the bare bands' conductivity masses, averaged over each edge's carriers at 300 K", "program": "The DFT code and BoltzTraP2 26.3.1", "known_error": "Our tests don't cover masses that fail their checks, or that are from a gap under 0.1 eV."}, "notes": ["Values are capped at 50 mₑ. A heavier mass is only rough, and the interpolation's noise can make it far too light.", "In reality an actinide's 5f bands are much changed by spin–orbit coupling and by correlation, which are left out, so the figures for any edge that is made of them are only a rough guide.", "The remaining notes are on the crystal's structure and ground state.", "Few compounds of Pa have been made, so a missing competing phase is likelier than usual.", "A partly filled 5f shell has several states in r²SCAN, and a calculation can end in one that is up to 0.1 eV per atom above the lowest, with another gap and another ranking of the magnetic orders.", "r²SCAN puts the filled 5f levels of protactinium too high and the empty ones too low, so the real gap may be much wider than r²SCAN's, as it was by 1.5 to 2 eV in our tests of three dioxides.", "r²SCAN+rVV10 can choose the wrong magnetic order, or give one to a crystal that really has none."], "caution": "Some of these results are doubtful; see the notes after them.", "values": {"electron_mass_mₑ": null, "hole_mass_mₑ": null}, "structure": {"cell": {"a": 3.899, "c": 24.705}, "sites": [["Pa", "3a", 0, 0, 0], ["O", "3a", 0, 0, 0.3333], ["I", "3a", 0, 0, 0.5705], ["I", "3a", 0, 0, 0.7628]], "relaxed_in": "r²SCAN+rVV10", "starting_structure": "a calculated one from the Alexandria database"}, "ground_state": {"method": "r²SCAN+rVV10", "program": "dft", "energy_above_hull_meV_per_atom": 0, "magnetic_order": "ferromagnetic", "kind_of_order_is_decided_in_this_method": false}, "notes_on_the_results": {"notes": ["Carrier masses, by BoltzTraP2 on the DFT code's bands in r²SCAN+rVV10 without spin–orbit coupling, whose gap is 0.07 eV. They are averaged over the carriers in all of a band edge's valleys at 300 K, with one relaxation time. Below, k is in the reciprocal axes of the conventional cell. The figures in these notes are only a guide, and aren't given as values.", "Electrons, whose edge lies at a point near k = (0.33, 0.33, 0): 0.26 mₑ in the ab plane and 110 along c, with a harmonic mean of 0.39. Their density-of-states mass, that of one band with both spins which would hold as many carriers as all their valleys do, is 1.02 mₑ. At the edge's own wavevector, the next band of its spin lies 0.32 eV higher. Among the states within 0.1 eV of the edge, that vertical distance falls to about 0.22 eV. The other spin's edge lies about 0.21 eV higher.", "Holes, whose edge lies at a point near k = (0.33, 0.33, 0): 0.27 mₑ in the ab plane and 890 along c, with a harmonic mean of 0.41. Their density-of-states mass, that of one band with both spins which would hold as many carriers as all their valleys do, is 1.01 mₑ. At the edge's own wavevector, the next band of its spin lies 3.11 eV lower. Among the states within 0.1 eV of the edge, that vertical distance falls to about 2.89 eV. The other spin's edge lies about 1.30 eV lower.", "With a gap under 0.1 eV the masses are unsure, since a slight error in the levels could close it, or change a light mass greatly.", "The remaining notes are on the crystal's structure and ground state.", "The ground state's moments on protactinium are the spins alone, without the orbital moments that spin–orbit coupling brings. The real moments on protactinium, and their order, may be quite different, or they may vanish.", "The magnetic order is undecided, since the lowest states are too close to rank with confidence."]}, "run_times": {"this_property": ["r²SCAN+rVV10 single point with band energies, 2 runs (4 atoms, 400 k-points, spin-polarised): 25 s (bands at 2 k-points) and 33 s (bands at 66 k-points) on 4 vCPUs (Intel Xeon).", "r²SCAN+rVV10 single point with band energies, 5 runs (4 atoms, 400 k-points, spin-polarised): from 9 s (bands at 203 k-points) to 18 s (bands at 215 k-points) on 16 vCPUs, summing to 55 s.", "BoltzTraP2, band interpolation and Boltzmann transport (4 atoms, 4 bands, 601 irreducible k-points): 38 s on 4 vCPUs (AMD EPYC).", "Together these used 21 vCPU-minutes."]}}